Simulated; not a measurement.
{"material": "amorphous As₅Te₄₉Se₄₆", "nominal_atomic_percent": {"As": 5.0, "Se": 46.0, "Te": 49.0}, "how_its_cells_were_made": "A learned potential (a NEP) cooled 6 melts of about 99 atoms (starting temperature 1200 K) at 0.7 K/ps, under 0.3 GPa, and another, PET-MAD, annealed them. VASP, in r²SCAN+rVV10 without spin, then relaxed each glass's atoms and volume at 0 K. The melts were cooled under a load, which was chosen to bring six trial glasses near their measured densities. So fast a quench leaves more disorder than a real glass has, and the composition may really crystallise or unmix.", "cells": 6, "density": {"method": "The volume that VASP's r²SCAN+rVV10 gave after the learned potential's quench.", "known_error": "It was about 4% under the measured density in 32 chalcogenide glasses and films.", "g_per_cm3": 5.13}, "thermal_conductivity": {"method": "Calculated by the harmonic theory of Allen and Feldman, in r²SCAN+rVV10 without spin, by our plane-wave PAW DFT code. That relaxed each cell's atoms again at its volume, to 0.003 eV/Å, and found its force constants by perturbation theory, at 300 eV and Γ. They were interpolated to 4×4×4 wavevectors, with the long-ranged forces of the Born charges. Those forces are left out in cells 2, 4 and 6, where the filled and empty levels at that k-point, which may be a defect's, lie within 0.5 eV, and the levels there are smeared by 0.05 eV. A mode's diffusivity sums its couplings to the others by the heat flux, and we gave that sum's delta function a Gaussian's standard deviation of 0.28 to 0.3 meV, which is four spacings of the lower half of the modes. The modes have Bose–Einstein statistics, and the structure is frozen at every temperature. Anharmonicity, the long free paths of sound waves, any electrons' heat and a film's interfaces are left out.", "known_error": "It usually reads low, and it failed its check on changes. For about 35 chalcogenide glasses and films at room temperature, it gave a median of about 0.75 of the measured value, and 0.6 to 1.15 for eight in ten. Most bulk selenides read about 0.7, as did Ge₂Sb₂Te₅, the best-measured film, while one laboratory's films and two Te-rich glasses mostly read high. It followed the changes among bulk Ge–Ga–Se glasses, but among like tellurides it did worse than assuming none. Other temperatures are unchecked, and many such glasses soften or crystallise below 600 K.", "numerical_tests": "In tests on about ten chalcogenide cells, another k-point moved the value at 300 K by up to 4%, and the recommended 500 eV by about 1% at most. Leaving out the Born charges' forces lowered it by 2 to 6%. VASP's force constants, with our own sum, gave 7% more in one cell. Twice the atoms moved GeSe₂'s by −1 ± 3%.", "cautions": ["Some of these results are doubtful; see the notes after them."], "at_300_k_w_per_m_k": 0.138, "its_standard_error_over_the_cells": 0.003, "by_cell_at_300_k_w_per_m_k": {"1": 0.143, "2": 0.137, "3": 0.132, "4": 0.129, "5": 0.151, "6": 0.134}, "thermal_diffusivity_at_300_k_mm2_per_s": 0.114, "by_temperature_w_per_m_k": {"100 K": 0.13, "150 K": 0.134, "200 K": 0.136, "250 K": 0.137, "300 K": 0.138, "400 K": 0.138, "500 K": 0.138, "600 K": 0.138}, "notes_on_the_results": {"cautions": ["In cells 1 and 2, some interpolated modes away from Γ are imaginary, and are left out."]}}, "minimum_thermal_conductivity": {"method": "Cahill and Pohl's formula, for comparison, with the speeds of sound from Voigt's averages of VASP's r²SCAN+rVV10 elastic constants. For those a learned potential proposed how the ions follow a strain.", "known_error": "It reads high. For about 35 chalcogenides, the value at 300 K was a median 1.3 times the measured one, and 1.1 to 2.1 for eight in ten. Such cells' Young's moduli average about 14% under the measured ones, so the speeds are probably a little low.", "longitudinal_and_transverse_speeds_km_per_s": [2.13, 1.16], "at_300_k_w_per_m_k": 0.24, "at_high_temperature_w_per_m_k": 0.24}, "thermodynamics": {"method": "Our harmonic sums over the same r²SCAN+rVV10 modes of our DFT code, at constant volume.", "known_error": "They weren't checked against measurements. They leave out anharmonicity, expansion, the glass transition and the configurational entropy.", "heat_capacity_j_per_g_k": {"100 K": 0.194, "150 K": 0.217, "200 K": 0.228, "250 K": 0.233, "300 K": 0.236, "400 K": 0.239, "500 K": 0.24, "600 K": 0.241}, "vibrational_entropy_at_300_k_j_per_k_and_mole_of_atoms": 48.1, "zero_point_energy_mev_per_atom": 19.9}, "vibrations": {"method": "Our sums over the same harmonic r²SCAN+rVV10 modes and Allen–Feldman diffusivities of our DFT code, with the cells pooled. A participation ratio is 1 where all atoms share a mode's energy equally.", "known_error": "They weren't checked against measurements. In four cells of various glasses, VASP's wavenumbers agreed within about 5 cm⁻¹ (root mean square). So small a cell describes the lowest band poorly, and overstates a localised mode's participation ratio.", "columns": ["per cent of the modes", "their mean diffusivity in mm²/s", "per cent of the conductivity at 300 K", "their mean participation ratio at Γ", "per cent of the infrared intensity at Γ, by the Born charges of cells 1, 3 and 5"], "by_wavenumber_per_cm": {"0 to 20": [4.1, 0.401, 15.1, 0.45, 1.0], "20 to 40": [12.9, 0.247, 28.8, 0.48, 4.5], "40 to 60": [14.7, 0.177, 23.4, 0.48, 8.3], "60 to 80": [13.7, 0.126, 15.6, 0.43, 10.6], "80 to 100": [11.8, 0.088, 9.3, 0.36, 10.4], "100 to 120": [7.4, 0.048, 3.2, 0.22, 11.7], "120 to 140": [4.1, 0.027, 0.9, 0.11, 8.9], "140 to 160": [4.6, 0.023, 0.9, 0.08, 9.8], "160 to 180": [6.0, 0.018, 0.9, 0.09, 11.0], "180 to 200": [6.2, 0.018, 1.0, 0.11, 10.1], "200 to 220": [7.0, 0.012, 0.7, 0.09, 6.5], "220 to 240": [4.4, 0.006, 0.2, 0.06, 3.7], "240 to 260": [2.3, 0.003, 0.1, 0.04, 3.0], "260 to 280": [0.8, 0.002, 0.0, 0.03, 0.5]}}, "dielectric_response": {"method": "Perturbation theory in r²SCAN+rVV10 by our DFT code, on one shifted k-point, with the ions' part from the harmonic modes at Γ. One soft mode can dominate that part in a cell, so these are medians over cells 1, 3 and 5.", "known_error": "These weren't checked against measurements, and defect levels in a quenched cell's gap can inflate them. In 99 chalcogenide cells the electronic constant was a median 6% above that of a method in VASP, and the static one 9%. In cells 1, 3 and 5, the program warned that the k-points may be too few for this response.", "electronic_dielectric_constant": 14.6, "static_dielectric_constant": 29.0, "mean_born_charges_e": {"As": 1.86, "Se": -0.85, "Te": 0.65}}, "run_times": ["r²SCAN+rVV10 relaxation, perturbation theory with a field and Allen–Feldman sums in our DFT code, 3 runs (97 to 99 atoms): 1,176 to 2,370 s each on 16 vCPUs (AMD EPYC).", "r²SCAN+rVV10 relaxation, perturbation theory and Allen–Feldman sums in our DFT code, 3 runs (101 atoms): 3,052 to 3,281 s each on 16 vCPUs (AMD EPYC)."]}